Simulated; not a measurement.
{"formula": "LiNb3O8", "space_group": "Cmcm", "property": "point defect", "of": {"defect": "Ti on Nb's site", "site": ["Nb", "4c", 0, 0.2596, 0.25]}, "method": {"name": "r²SCAN supercell at one k-point, searched from several starting structures in PBEsol, relaxed in VASP, given its energies by single points in our DFT code, corrected for its size, and set against HSE06's band edges", "program": "VASP 6.6.1 for the supercells' structures, with our DFT code for their energies, our DFT code for the band edges and the permittivity, our DFT code for the search for higher spins, and pydefect 0.10.1 for the correction", "known_error": "Twenty-four acceptors' levels were 0.26 eV from measured ones on average, and mostly too deep; formation energies were 0.5 eV off for Schottky and Frenkel pairs, nearly all in halides, and a like calculation of neutral oxygen vacancies was 0.8 eV off. All those tests but the oxygen vacancies' had VASP's energies for the supercells, and not our DFT code's. For those energies the cells weren't relaxed again in our DFT code, which would usually change the energies only slightly."}, "notes": ["Where Ti has a partly filled d or f shell, its levels are less sure, since r²SCAN misplaces such a shell.", "The remaining notes are on the crystal's structure and ground state.", "In a wide-gap oxide of Ti, V, Nb, Ta, Mo or W, the gap in r²SCAN is typically 0 to 15% below the measured edge of absorption, by our tests."], "caution": "Some of these results are doubtful; see the notes after them.", "structure": {"cell": {"a": 3.804, "b": 20.675, "c": 8.832}, "sites": [["Li", "4c", 0, 0.0139, 0.25], ["Nb", "4c", 0, 0.2596, 0.25], ["Nb", "8f", 0, 0.1274, 0.5562], ["O", "4c", 0, 0.788, 0.25], ["O", "4c", 0, 0.9208, 0.25], ["O", "8f", 0, 0.0645, 0.0746], ["O", "8f", 0, 0.2039, 0.0919], ["O", "8f", 0, 0.3469, 0.0909]], "relaxed_in": "r²SCAN", "starting_structure": "a guess, made by putting other elements into another crystal's structure, and relaxing or resizing it with learned potentials"}, "values": {"host_band_gap_eV": 4.15, "stable_charges": null, "transition_levels": [{"charges": "+2/+1", "above_valence_band_eV": null, "below_conduction_band_eV": null}, {"charges": "+1/-1", "above_valence_band_eV": null, "below_conduction_band_eV": null}], "formation_energy_with_fermi_level_at_valence_band_top_eV": {"+2": -0.99, "+1": null, "-1": 3.13}, "formation_energy_with_fermi_level_in_mid_gap_eV": 1.05, "growth_for_these_energies": {"favours_the_defect": "most", "chemical_potentials_from_elements_at_0_K_eV": {"Ti": -7.78, "Nb": -7.36}, "in_equilibrium_with": ["the phases into which the crystal would decompose, in its place", "O₂ gas at 1000 K and 1 bar", "solid Nb₂O₅ from the Materials Project", "solid TiO₂ from the Materials Project"]}, "unpaired_electrons": {"+2": 1, "+1": 0, "-1": 0}}, "ground_state": {"method": "r²SCAN", "program": "our DFT code", "energy_above_hull_meV_per_atom": 36, "magnetic_order": "none"}, "notes_on_the_results": {"notes": ["Charges from +3 to −1 were calculated, in a supercell of 72 atoms whose images lie 9.6 Å apart. There, at one mean-value k-point, away from Γ, VASP relaxed 20 defect structures with PBEsol, and then, with r²SCAN, the best at each charge that the defect held. A relaxation stops, often at its first step in the second functional, once it is predicted to gain under 4 meV more in the first or 8 meV in the second, and that gain is counted. One that runs out of steps may have up to 50 meV left. The size correction (after Kumagai and Oba) uses a static permittivity of 7 to 22 by axis. Of two sites it is on the one that is lowest at a charge of −1, by 0.29 eV in PBEsol. Its other charges were started only there, and on another site its levels may differ.", "Aligned by the mean electrostatic potential, HSE06's valence-band top lies 0.70 eV below r²SCAN's, and its conduction-band bottom 0.36 eV above r²SCAN's, whose gap is 3.09 eV with the supercell's settings. Unless it is said below, a deep level stays put while those edges move, so its depth changes by that edge's shift.", "The formation energies and levels are from single points in our DFT code with r²SCAN, at the same k-point, on the structures that VASP relaxed: the perfect cell's and the defect's at charges of +3, +2, +1, 0 and −1, and also as the trapped hole distorts it. The elements' energies are our DFT code's too, as the chemical potentials are. The structures, the spins, the orbitals that decide which states count and the relaxation that follows a capture are VASP's. So are r²SCAN's own gap and band edges above.", "At a charge of −1, it has 4 O at 1.78 to 1.98 Å, where Nb had 4 O at 1.81 to 1.99 Å. At a charge of +2, with one unpaired electron and 91% of the atoms' spin on two O, it has 6 O at 1.88 to 2.09 Å, where Nb had 4 O at 1.81 to 1.99 Å, and lies 0.5 Å off the site, and one O atom has moved 1.3 Å off its site, and two O have formed a bond of 1.34 Å. At a charge of +3, with two unpaired electrons and 83% of the atoms' spin on two O, it has 4 O at 1.84 Å, where Nb had 4 O at 1.81 to 1.99 Å (of which 2 O are now 2.41 to 2.45 Å away), and lies 0.7 Å off the site, and one O atom has moved 1.1 Å off its site, and two O have formed a bond of 1.25 Å.", "These energies put the crystal 22 meV per atom above its competing phases of other formulas, which is within the functional's error, so it is taken as level with them, which narrows the chemical potentials' range or fixes them.", "Where a closed shell's last filled and first empty orbitals lay close in energy and were at least partly localised, our DFT code relaxed it in r²SCAN both without spin and as a triplet. For the charge of +3, where they lay 0.05 eV apart, the triplet was then relaxed in VASP too, and there it lies 0.56 eV lower than the closed shell, and so takes its place. No state with opposed spins and no net moment was sought.", "The following capture's numbers are only for information, and aren't settled, since one of its two states is never stable. At a charge of 0 the defect can capture an electron from the conduction-band bottom, which frees 2.88 eV. The atoms then move, by 2.0 amu^½ Å in mass-weighted distance, and give 1.18 eV to phonons, so the emission peaks at 1.70 eV. Of that relaxation, 0.37 eV is the correction for the cell's size, mostly for the ions' polarisation beyond it. The motion and its forces are only those within the cell. By the forces that set off that motion, the phonons' mean energy is 59 meV, and so the Huang–Rhys factor is 20. That makes the band 0.62 eV wide at half its height in the cold, and 0.69 eV at 300 K. The two states' parabolas cross 0.61 eV up, which is the classical barrier to capture without light. Any error in HSE06's gap passes into these energies. This capture is at the level (0/−1), 1.27 eV above the valence-band top and 2.88 eV below the conduction-band bottom. That isn't among the levels above, since the state at a charge of 0 misses being stable by 0.10 eV where it comes nearest. In that state the hole traps itself. It is shared by two O, which close from 2.74 to 2.53 Å and hold 58% and 25% of its orbital.", "At a charge of +3 the last hole lies on the host, is repelled by the defect, and is bound by less than the valence-band top moves from r²SCAN to HSE06, so that charge isn't counted. The closed shell at a charge of +1 came out unstable beside a stable open one, from whose structure it wasn't started. So a lower form or spin of it may have been missed, and its energy and levels aren't settled. Whether a charge more positive than +2 is stable isn't known, since that turns on an energy that this method can't give.", "These numbers aren't settled, and are only for information. The charges that came out stable are +3, +2 and −1. With the Fermi level at the valence-band top, the formation energy came out at −1.45 eV at a charge of +3 and 0.74 eV at +1. Counted from the valence-band top, the runs put the level (+3/+2) at 0.46 eV and the level (+2/−1) at 1.37 eV.", "With the Fermi level at the valence-band top, the formation energy is 1.86 eV at a charge of 0. By these runs that charge is never stable.", "O₂ is taken as no richer than at 1000 K and 1 bar, and all else is at 0 K. With the Fermi level less than 0.49 eV above the valence-band top, or less than 1.02 eV below the conduction-band bottom, its energy is below zero, so it would form until it had pushed the Fermi level back.", "Its structure at a charge of +1 isn't described here, and may differ by bonds that are broken or made. Each charge's spin was chosen at a k-point that splits degenerate levels, and in PBEsol unless another came close there or a triplet was run as above, so a higher one may be the true one. Only the nearest neighbours are listed, so longer bonds may be left out. In such a compound of Nb, HSE06's gap may be too wide as well as too narrow, and the levels' depths err with it. The edges' error also passes into the formation energies of charged states, and of those with a shallow or localised carrier.", "The remaining notes are on the crystal's structure and ground state.", "The crystal lies 36 meV per atom above another structure of this formula, a measured one (COD 9015591) in space group P2_1/c."]}, "run_times": {"this_property": ["Our DFT code, r²SCAN single point (24 atoms, 36 k-points): 11 s on 4 vCPUs (AMD EPYC).", "Our DFT code, HSE06 single point with band energies (24 atoms, 36 k-points, bands at 1 k-point): 84 s on 16 vCPUs (AMD EPYC).", "Our DFT code, r²SCAN single point with band energies (24 atoms, 80 k-points, bands at 4 k-points): 22 s on 4 vCPUs (AMD EPYC).", "Our DFT code, r²SCAN DFPT Γ-point phonons, permittivity and Born charges with their ground state (24 atoms, 36 k-points, further k-points of its own for the field's response): 49 s on 16 vCPUs (AMD EPYC).", "pydefect, finite-size charge corrections, 33 runs: 2 to 4 s each on 4 vCPUs, summing to 77 s.", "Our DFT code, r²SCAN relaxation of a supercell's atoms, to compare its spins, 2 runs (72 atoms, 1 k-point): 84 s (4 steps) and 5.4 min (spin-polarised, 10 steps) on 4 vCPUs (Intel Xeon).", "Our DFT code, r²SCAN single point, 7 runs (72 atoms, 1 k-point): from 12 s (charged cell) to 1.7 min (spin-polarised, charged cell) on 4 vCPUs (Intel Xeon), summing to 6.8 min.", "Our DFT code, r²SCAN single point with band energies (24 atoms, 80 k-points, bands at 13 k-points): 28 s on 4 vCPUs (Intel Xeon).", "Its runs, timed or not, include those on the perfect crystal, and any on an element, but not those behind its hull of competing phases."]}}